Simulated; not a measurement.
{"formula": "ZnIn2O4", "space_group": "Fd-3m", "property": "point defect", "of": {"defect": "Li on Zn's site"}, "method": {"name": "HSE06 supercell at one k-point, with the atoms held where r²SCAN left them after a search in PBEsol, and corrected for its size", "program": "VASP 6.6.1, with our DFT code for the band gap and the permittivities, and pydefect 0.10.1 for the correction", "known_error": "Only two deep acceptors' levels were checked, which were 0.06 and 0.13 eV deeper than measured; it binds localised holes less deeply than our study in r²SCAN, by up to 2 eV in the widest gaps."}, "notes": ["Charges from +1 to −1 were calculated, in a supercell of 84 atoms whose images lie 10.9 Å apart. There, at one mean-value k-point, away from Γ, VASP relaxed ten defect structures with PBEsol, and then, with r²SCAN, the best at each charge that the defect held. A relaxation stops, often at its first step in the second functional, once it is predicted to gain under 4 meV more in the first or 8 meV in the second, and that gain is counted. One that runs out of steps may have up to 50 meV left. The size correction (after Kumagai and Oba) uses a static permittivity of 10.5.", "Only the nearest neighbours are listed, so longer bonds may be left out.", "The remaining notes are on the crystal's structure and ground state.", "The gap of an oxide of Zn, Cd, In or tetravalent Sn in r²SCAN is often half the real one."], "caution": "Some of these results are doubtful; see the notes after them.", "structure": {"origin_choice": 2, "cell": {"a": 8.925}, "sites": [["Zn", "8a", 0.125, 0.125, 0.125], ["In", "16d", 0.5, 0.5, 0.5], ["O", "32e", 0.256, 0.256, 0.256]], "relaxed_in": "r²SCAN", "starting_structure": "a calculated one from the Materials Project"}, "values": {"host_band_gap_eV": 2.95, "stable_charges": [0, -1], "further_charges_may_be_stable": true, "transition_levels": [{"charges": "0/-1", "above_valence_band_eV": 0.47, "below_conduction_band_eV": 2.48}]}, "ground_state": {"method": "r²SCAN", "program": "our DFT code", "energy_above_hull_meV_per_atom": 33, "magnetic_order": "none"}, "notes_on_the_results": {"notes": ["VASP then ran HSE06 on two of the defect's structures and on the perfect cell, with the atoms held. Those are the states that were stable in r²SCAN or might become so, and the hybrid hasn't tested any other charge. The valence-band top is the perfect cell's highest level, moved by r²SCAN's step from its k-point to the true top, and the gap of 3.0 eV is HSE06's by our DFT code.", "As the Fermi level rises through the gap, the defect's charge goes from 0 to −1. (0/−1) lies 0.47 eV above the valence-band top and 2.48 eV below the conduction-band bottom. No positive state was found to be stable in the gap (but no starting structure put a second hole into the first one's distortion).", "Counting from the valence-band top, the study from r²SCAN's energies, in the same gap, has (0/−1) at 0.68 eV. That study's energy at a charge of 0 isn't plain r²SCAN's, whose self-interaction tends to spread a carrier. The trapped hole's energy is taken from its orbital, as calculated in the same structure without that carrier.", "At a charge of −1, it has 4 O at 2.06 to 2.09 Å, where Zn had 4 O at 2.02 Å. At a charge of 0, with one unpaired electron and 49% of the atoms' spin on one O, it has 4 O at 2.06 to 2.19 Å, where Zn had 4 O at 2.02 Å.", "With self-interaction taken out, the study in r²SCAN traps a hole 0.68 eV from the valence-band top, at a charge of 0. Methods can differ by half an eV or more on such a carrier, even on one structure.", "HSE06 often makes so wide a gap too narrow, by a few tenths of an eV or, in the widest, by over 2 eV, so levels may lie further from one edge or both than is given, and one just inside the true gap may be missed.", "The remaining notes are on the crystal's structure and ground state.", "Learned potentials relaxed some other structures of this formula and put them higher, and DFT didn't calculate them, so one may still be lower."]}, "run_times": {"this_property": ["Our DFT code, r²SCAN single point (14 atoms, 4×4×4 k-mesh): 4 s on 4 vCPUs (Intel Xeon 6975P-C).", "Our DFT code, HSE06 single point (14 atoms, 4×4×4 k-mesh): 18 s on 16 vCPUs (Intel Xeon).", "Our DFT code, r²SCAN single point with band energies (14 atoms, 5×5×5 k-mesh, bands at 4 k-points): 6 s on 4 vCPUs (Intel Xeon 6975P-C).", "Our DFT code, r²SCAN DFPT Γ-point phonons, permittivity and Born charges with their ground state (14 atoms, 5×5×5 k-mesh, further k-points of its own for the field's response): 2.7 min on 4 vCPUs (AMD EPYC).", "pydefect, finite-size charge corrections, 13 runs: 2 to 4 s each on 4 vCPUs (AMD EPYC), summing to 34 s.", "Its runs, timed or not, include those on the perfect crystal, and the semilocal search for the defect's structures."]}}